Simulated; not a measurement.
{"formula": "K2SnCl6", "space_group": "P2_1/c", "property": "surface energy and band edges", "of": {"face": "(0 1 1)", "termination": "KCl, with 4 Cl at 0.31 Å beneath it as cut"}, "method": {"name": "r²SCAN+rVV10 on a slab, with HSE06 for the band edges that are marked so", "program": "dft", "known_error": "In our tests on ten faces, ionisation energies were on average 0.4 eV off in HSE06 and 0.8 in r²SCAN, and up to 1.1 and 1.7 too low (MgO), and seven faces' affinities 0.3 and 0.4 eV off on average, and up to 0.9 and 1.2; the surface energy is untested."}, "notes": ["The cut breaks 11.8 K–Cl (3.21 to 3.86 Å) bonds per nm², for the two new faces together.", "The slab is bare and stoichiometric. A learned potential (PET-OMat) chose its cut and starting positions, from which r²SCAN+rVV10 relaxed it, with its middle held. A reconstruction may have been missed.", "The values leave out spin–orbit coupling.", "The remaining notes are on the crystal's structure and ground state.", "The gap of a halide in r²SCAN+rVV10 is typically 25 to 35% too narrow, by our tests."], "structure": {"cell": {"a": 6.971, "b": 7.027, "c": 12.095, "beta": 124.76}, "sites": [["K", "4e", 0.2633, 0.044, 0.7514], ["Sn", "2a", 0, 0, 0], ["Cl", "4e", 0.1887, 0.0006, 0.2431], ["Cl", "4e", 0.2287, 0.7197, 0.0237], ["Cl", "4e", 0.3086, 0.2065, 0.0293]], "relaxed_in": "r²SCAN+rVV10", "starting_structure": "a calculated one from the Materials Project", "slab": {"atoms": 54, "thickness_A": 17.2, "surface_cell": {"a": 6.97, "b": 12.17, "gamma": 90.4}}}, "values": {"surface_energy_J_per_m2": 0.16, "ionisation_energy_eV": 7.45, "electron_affinity_eV": 4.19, "ionisation_energy_hse06_eV": 8.06, "electron_affinity_hse06_eV": 3.93, "gap_at_face_eV": 3.27, "tensile_surface_stress_averaged_over_directions_N_per_m": 0.0, "outer_atoms_move_out_from_slab_middle_A": {"Cl": -0.17, "K": -0.52}}, "ground_state": {"method": "r²SCAN+rVV10", "program": "dft", "energy_above_hull_meV_per_atom": 0, "magnetic_order": "none"}, "run_times": {"this_property": ["The learned potential PET-OMat, first guess at the structure, which DFT may not use (18 atoms): 10 s on 4 vCPUs (AMD EPYC).", "The learned potential PET-OMat, screening and relaxations of candidate slabs, 3 runs (at most 128 atoms): from 71 s (1 face) to 7.8 min (15 faces) on 16 vCPUs (AMD EPYC), summing to 11 min.", "r²SCAN+rVV10 relaxation in a fixed cell, 6 runs (6 k-points, cell with vacuum): from 16 s (36 atoms, 4 steps) to 26 s (54 atoms, 5 steps) on 16 vCPUs (AMD EPYC), summing to 2.2 min.", "r²SCAN+rVV10 single point, 7 runs (cell with vacuum): from 8 s (36 atoms, 4 k-points) to 43 s (54 atoms, 9 k-points) on 16 vCPUs, summing to 2.2 min.", "r²SCAN+rVV10 single point, 5 runs: from 11 s (18 atoms, 30 k-points) to 18 s (36 atoms, 2 k-points, cell with vacuum) on 4 vCPUs (AMD EPYC), summing to 73 s.", "r²SCAN+rVV10 single point with band energies, 3 runs (54 atoms, cell with vacuum): from 24 s (6 k-points, bands at 14 k-points) to 54 s (9 k-points, bands at 17 k-points) on 16 vCPUs (AMD EPYC), summing to 1.8 min.", "r²SCAN+rVV10 single point with band energies, 2 runs (18 atoms, bands at 1 k-point): 6 s (12 k-points) and 6 s (18 k-points) on 4 vCPUs (AMD EPYC).", "HSE06 single point with band energies (18 atoms, 12 k-points, bands at 2 k-points): 23 s on 16 vCPUs (Intel Xeon).", "HSE06 single point, 3 runs (36 atoms, cell with vacuum): from 26 s (2 k-points) to 63 s (4 k-points) on 16 vCPUs, summing to 1.9 min.", "Together these used 5.2 vCPU-hours.", "These runs were for 3 cuts of its faces together."]}}